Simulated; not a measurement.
{"formula": "NaMoF6", "space_group": "C2/m", "property": "effective masses", "method": {"name": "r²SCAN+U without spin–orbit coupling or phonons, as the bare bands' conductivity masses, averaged over each edge's carriers at 300 K", "program": "The DFT code and BoltzTraP2 26.3.1"}, "notes": ["A carrier's mass is the harmonic mean over directions.", "The distance to the next band is the least at one k-point, among the states within 0.1 eV of the edge.", "A density-of-states mass is that of one band with both spins which would hold as many carriers.", "The moments are held in their order, which a real crystal may have lost at 300 K. Another order, even of nearly the same energy, can halve or double a heavy mass.", "Values are capped at 50 mₑ. A heavier mass is only rough, and the interpolation's noise can make it far too light.", "These masses can depend strongly on the U, and with the same U two codes differed by a quarter in one of our tests. Real carriers in such a crystal may hop as small polarons, which are left out.", "Coordinates of k are in the reciprocal axes of the conventional cell.", "The remaining notes are on the crystal's structure and ground state.", "The gap in r²SCAN+U may be too narrow, but a U on Mo or W can also open a gap in a crystal that is really a metal.", "r²SCAN+U can choose the wrong magnetic order, or give one to a crystal that really has none.", "A U can give moments to a compound with one d electron that really has none, as it does the metal SrVO₃, and VO₂, whose ions really pair.", "With a U, an order of the d orbitals can distort a crystal far more than it really does."], "caution": "Some of these results are doubtful; see the notes after them.", "structure": {"cell": {"a": 9.71, "b": 5.978, "c": 5.562, "beta": 124.71}, "sites": [["Na", "2a", 0, 0, 0], ["Mo", "2d", 0, 0.5, 0.5], ["F", "4i", 0.2729, 0, 0.1674], ["F", "8j", 0.0498, 0.2724, 0.3276]], "relaxed_in": "r²SCAN+U (U = 2.7 eV on Mo)", "starting_structure": "a calculated one from the Materials Project"}, "values": {"electron_mass_mₑ": 18, "electron_masses_by_direction_mₑ": {"along b": 12, "at 2° from the normal to the ab plane": 19, "at 2° from a": 35}, "electron_density_of_states_mass_mₑ": 14, "effective_density_of_conduction_states_at_300_K_per_cm3": 1.4e+21, "conduction_bottom_at": "Γ", "distance_to_the_next_conduction_band_of_its_spin_eV": 0.0, "distance_to_the_conduction_bottom_of_the_other_spin_eV": 0.54, "hole_mass_mₑ": "over 50", "hole_masses_by_direction_mₑ": {"along a": 28, "along b": "over 50", "normal to the ab plane": "over 50"}, "hole_density_of_states_mass_mₑ": 20, "effective_density_of_valence_states_at_300_K_per_cm3": 2.3e+21, "valence_top_at": "zone-boundary point k = (1, 0, −0.5)", "distance_to_the_next_valence_band_of_its_spin_eV": "over 3", "distance_to_the_valence_top_of_the_other_spin_eV": "over 3"}, "ground_state": {"method": "r²SCAN+U", "program": "dft", "energy_above_hull_meV_per_atom": 0, "magnetic_order": "ferromagnetic", "kind_of_order_is_decided_in_this_method": false}, "notes_on_the_results": {"notes": ["Holes, whose edge lies at the zone-boundary point k = (1, 0, −0.5): 27.5 mₑ along a, 72 along b and 290 normal to the ab plane, with a harmonic mean of 56. Their density-of-states mass, that of one band with both spins which would hold as many carriers as all their valleys do, is 20.3 mₑ. At the edge's own wavevector, the next band of its spin lies 3.12 eV lower. Among the states within 0.1 eV of the edge, that vertical distance falls to about 3.01 eV. The other spin's edge lies about 3.01 eV lower.", "The remaining notes are on the crystal's structure and ground state.", "The crystal's relaxation moved far from the starting structure.", "The crystal's relaxation began in space group Fm-3m with 8 atoms in the primitive cell, and didn't keep that symmetry.", "The magnetic order is undecided, since the lowest states are too close to rank with confidence."], "on_the_method": {"known_error": "We have no test on magnets or on bands as narrow as its electrons' and holes', whose masses depend strongly on the functional and the U, and whose real carriers often hop as small polarons."}}, "run_times": {"this_property": ["r²SCAN+U single point with band energies, 4 runs (8 atoms, 336 k-points, spin-polarised): from 11 s (bands at 116 k-points) to 19 s (bands at 190 k-points) on 16 vCPUs (AMD EPYC), summing to 63 s.", "BoltzTraP2, band interpolation and Boltzmann transport (8 atoms, 3 bands, 266 irreducible k-points): 6 s on 4 vCPUs (AMD EPYC).", "Together these used 17 vCPU-minutes."]}}